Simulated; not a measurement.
{"formula": "Y6SiTe3S2", "space_group": "C2/m", "property": "Bader charges", "method": {"name": "r²SCAN+rVV10, with Bader's analysis of the density", "program": "our DFT code", "known_error": "In our tests on over 100 crystals, our DFT code's and VASP's mean charges of an element differed by 0.01 e in the median, and by about 0.3 e at most, in perchlorates, where our DFT code's match a calculation with all the electrons."}, "notes": ["A Bader charge is not an oxidation state: in a salt it's usually smaller, and in an alloy it also counts how the atoms share the space.", "Our own script averages the atoms' charges, and gives any maximum of the density on a bond between two like atoms of a non-metal or metalloid to those atoms.", "Electrons between the atoms, as in an electride, count as an atom's unless the density has a maximum there.", "The values leave out spin–orbit coupling."], "values": {"mean_charges_e": {"Y": 1.68, "Si": -2.37, "Te": -1.43, "S": -1.72}, "mean_basin_volumes_Å3": {"Y": 16.4, "Si": 34.0, "Te": 39.1, "S": 28.5}}, "structure": {"cell": {"a": 7.11, "b": 12.316, "c": 7.39, "beta": 108.65}, "sites": [["Y", "4i", 0.2606, 0, 0.7889], ["Y", "8j", 0.2358, 0.1655, 0.2114], ["Si", "2a", 0, 0, 0], ["Te", "2d", 0, 0.5, 0.5], ["Te", "4h", 0, 0.1673, 0.5], ["S", "4g", 0, 0.3334, 0]], "relaxed_in": "r²SCAN+rVV10", "starting_structure": "a calculated one from the Alexandria database"}, "ground_state": {"method": "r²SCAN+rVV10", "program": "our DFT code", "energy_above_hull_meV_per_atom": 10, "magnetic_order": "none"}, "run_times": {"this_property": ["Our DFT code, r²SCAN+rVV10 single point with Bader charges (12 atoms, 288 k-points): 13 s on 16 vCPUs (AMD EPYC)."]}}